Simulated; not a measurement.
{"material": "RuSb on GaN(000-1)", "family": "contacts to nitride semiconductors", "design": {"semiconductor": "GaN", "face": "(000-1)", "contact": "RuSb"}, "name": "RuSb on GaN(000-1)", "semiconductor": "GaN", "semiconductor_face": "(000-1)", "contact": "RuSb", "contact_structure": "relaxed from COD 9009912", "contact_space_group": "Pnma", "spin": "none, so any magnetic order is left out", "terminating_element": null, "segregated_element": null, "method": "Periodic cells of alternating semiconductor and contact, each with two interfaces and its own orientation of the contact, which takes the strain. The learned potential PET-MAD chose each cell's endings and arrangement. Our DFT code then relaxed all but the semiconductor's middle in r²SCAN (PAW, 480 eV). A barrier joins r²SCAN's Fermi level to the bulk's HSE06 band edges through the electrostatic potential in that middle, with spin–orbit coupling in the valence edge. It is the named face's, and the interface energy is the mean of that face's and the opposite one's. The interface energy is against the bulk semiconductor and the strained contact, whose strain energy is the learned potential's, at the chemical potentials given, which are in the middle of any range that is left free, and against the pure element for any added atoms. That with no reservoir has each cell at the potentials that favour it least, of those that the two crystals allow. A relaxation has settled once its forces are under 0.12 eV/Å and the next step promises under 0.03 eV, or once they are under 0.35 eV/Å and two steps have gained under 0.03 eV.", "check_against_measurements": {"summary": "This method failed its comparison with measurements on such contacts. Against published electron barriers of 13 contacts on GaN and AlN, it was 1.16 eV off (root mean square), though studies of n-type and p-type layers differ by more than that among themselves. Within one study, the difference between two contacts was 1.00 eV off, which is worse than the 0.42 eV of predicting none. AlGaN₂, BN, most compounds and interface energies are unchecked. That comparison came before the search was made to favour stoichiometric faces, and a rerun of most of its cases was still worse than predicting none. The calculated gaps of GaN and AlN are 3.15 and 5.61 eV, against a measured 3.43 (Liu et al., MRS Proceedings) and 6.02 (Physical Review B 82, 075208, 2010). So these values are this method's, and aren't known to be a real contact's.", "properties": {}}, "notes": ["on this polar face the barrier is rough, as the potential's slope in the semiconductor's middle is followed in a straight line to the face", "every interface is clean and at 0 K; the search lets the outer 3 to 4 Å of each crystal mix, which for a reactive metal can take up most or all of the contact, as that may be only 11 Å thick", "the search is short and can miss the lowest arrangement, and the barriers have no image lowering or band bending", "the k-mesh is shifted to leave out the zone's centre, so states at a band's very edge aren't sampled; a negative barrier means that the Fermi level lies in the band, and its size is rough", "VASP supplied the band edges' small steps from the k-mesh to the true extrema, and the spin–orbit shift", "in choosing the cells, any more or less N than a stoichiometric face has was priced at whichever end of the semiconductor's range of chemical potentials favours it least", "the search could add or remove outer atoms, so the element that meets the contact needn't be the one that usually ends this face"], "electron_barrier_eV": 1.74, "hole_barrier_eV": 1.42, "hse06_band_gap_eV": 3.15, "interface_energy_J_per_m2": 1.66, "interface_energy_with_no_reservoir_J_per_m2": 1.76, "values_are": "means over the cells", "cells_without_a_result": 0, "barrier_standard_error_eV": 0.19, "barrier_standard_error_is": "from the 0.27 eV by which such a contact's cells usually scatter", "chemical_potentials_against_the_elements_eV": {"Ga": -0.65, "N": -0.65, "Ru": -0.15, "Sb": -0.15}, "cells": [{"contact_face": "(100)", "contact_strains_percent": [-3.4, -3.6], "area_angstrom2": 70.4, "formula": "Ga72N72Ru30Sb36", "electron_barrier_eV": 1.69, "hole_barrier_eV": 1.46, "interface_energy_J_per_m2": 1.67, "rough_electron_barrier_at_the_opposite_face_eV": 0.11, "k_mesh": [4, 2, 1], "largest_force_eV_per_angstrom": 0.119, "relaxation_settled": true, "thickest_mixed_layer_angstrom": 0.0, "contact_atoms": 66, "contact_atoms_over_3.6_angstrom_from_the_semiconductors": 54, "structure_from_the_learned_potential": {"lattice_angstrom": [[6.377, 0.0, 0.0], [0.0, 11.045, 0.0], [0.192, 3.733, 41.47]], "species": ["Sb", "Sb", "Sb", "Ru", "Ru", "Ru", "Ru", "Ru", "Ru", "Sb", "Sb", "Sb", "Sb", "Sb", "Sb", "Ga", "Ga", "Ga", "Ga", "Ga", "Ga", "N", "N", "N", "Ga", "N", "N", "N", "Ga", "N", "N", "Ga", "Ga", "Ga", "Ga", "Ga", "Ga", "Ga", "Ga", "N", "N", "N", "N", "N", "N", "N", "N", "Ga", "Ga", "Ga", "Ga", "Ga", "Ga", "Ga", "Ga", "N", "N", "N", "N", "N", "N", "N", "N", "Ga", "Ga", "Ga", "Ga", "Ga", "Ga", "Ga", "Ga", "N", "N", "N", "N", "N", "N", "N", "N", "Ga", "Ga", "Ga", "Ga", "Ga", "Ga", "Ga", "Ga", "N", "N", "N", "N", "N", "N", "N", "N", "Ga", "Ga", "Ga", "Ga", "Ga", "Ga", "Ga", "Ga", "N", "N", "N", "N", "N", "N", "N", "N", "Ga", "Ga", "Ga", "Ga", "Ga", "Ga", "Ga", "Ga", "N", "N", "N", "N", "N", "N", "N", "N", "Ga", "Ga", "Ga", "Ga", "Ga", "Ga", "Ga", "Ga", "N", "N", "N", "N", "N", "N", "N", "N", "Ga", "Ga", "Ga", "Ga", "Ga", "Ga", "Ga", "Ga", "N", "N", "N", "N", "N", "N", "N", "N", "Sb", "Sb", "Sb", "Sb", "Sb", "Sb", "Ru", "Ru", "Ru", "Ru", "Ru", "Ru", "Sb", "Sb", "Sb", "Sb", "Sb", "Sb", "Ru", "Ru", "Ru", "Ru", "Ru", "Ru", "Sb", "Sb", "Sb", "Sb", "Sb", "Sb", "Ru", "Ru", "Ru", "Ru", "Ru", "Ru", "Sb", "Sb", "Sb", "Sb", "Sb", "Sb", "Ru", "Ru", "Ru", "Ru", "Ru", "Ru", "Sb", "Sb", "Sb"], "cartesian_positions_angstrom": [[0.863, 9.134, -15.998], [0.939, 5.52, -16.231], [0.862, 1.862, -15.998], [3.318, 1.964, -14.917], [3.308, 8.974, -14.929], [5.804, 3.875, -14.878], [5.806, 7.14, -14.847], [3.243, 5.601, -14.913], [5.91, 11.014, -14.643], [1.812, 3.682, -13.578], [2.179, 10.998, -13.593], [1.783, 7.377, -13.535], [5.014, 5.475, -13.003], [5.164, 2.015, -13.184], [5.113, 9.006, -13.168], [1.601, 2.858, -10.812], [3.084, 11.016, -10.846], [1.626, 8.2, -10.794], [4.799, 2.705, -10.661], [6.351, 5.527, -10.632], [4.795, 8.322, -10.633], [1.564, 0.993, -10.132], [3.22, 3.673, -10.081], [-0.001, 3.675, -10.059], [6.361, -0.005, -10.452], [3.148, 9.204, -10.099], [4.706, 0.84, -10.071], [1.625, 6.382, -10.089], [3.283, 5.521, -10.676], [0.073, 9.186, -10.054], [4.802, 6.508, -9.955], [0.003, 3.676, -8.082], [3.172, 9.204, -8.109], [1.598, 0.952, -8.102], [4.745, 0.897, -8.068], [3.197, 3.68, -8.09], [1.606, 6.422, -8.085], [0.027, 9.182, -8.054], [4.787, 6.462, -8.016], [0.002, 0.003, -7.509], [3.194, 5.512, -7.462], [4.784, 2.744, -7.484], [4.778, 8.315, -7.462], [1.601, 2.771, -7.474], [6.384, 5.515, -7.464], [3.155, 11.036, -7.478], [1.608, 8.258, -7.469], [0.005, 5.52, -5.492], [1.601, 8.276, -5.494], [0.002, 0.003, -5.51], [1.597, 2.764, -5.499], [3.19, 5.518, -5.49], [4.782, 8.296, -5.49], [3.178, -0.003, -5.5], [4.784, 2.757, -5.503], [4.785, 6.447, -4.886], [6.384, 9.207, -4.888], [4.779, 0.914, -4.893], [6.376, 3.677, -4.884], [1.596, 6.439, -4.876], [3.185, 9.206, -4.878], [1.59, 0.923, -4.886], [3.192, 3.677, -4.882], [4.783, 6.443, -2.917], [6.377, 9.204, -2.917], [4.783, 0.92, -2.917], [6.377, 3.682, -2.917], [1.594, 6.443, -2.917], [3.188, 9.204, -2.917], [1.594, 0.92, -2.917], [3.188, 3.682, -2.917], [0.0, 5.522, -2.277], [1.594, 8.284, -2.277], [0.0, 0.0, -2.277], [1.594, 2.761, -2.277], [3.188, 5.522, -2.277], [4.783, 8.284, -2.277], [3.188, 0.0, -2.277], [4.783, 2.761, -2.277], [0.0, 5.522, -0.32], [1.594, 8.284, -0.32], [0.0, 0.0, -0.32], [1.594, 2.761, -0.32], [3.188, 5.522, -0.32], [4.783, 8.284, -0.32], [3.188, 0.0, -0.32], [4.783, 2.761, -0.32], [4.783, 6.443, 0.32], [6.377, 9.204, 0.32], [4.783, 0.92, 0.32], [6.377, 3.682, 0.32], [1.594, 6.443, 0.32], [3.188, 9.204, 0.32], [1.594, 0.92, 0.32], [3.188, 3.682, 0.32], [4.783, 6.443, 2.277], [6.377, 9.204, 2.277], [4.783, 0.92, 2.277], [6.377, 3.682, 2.277], [1.594, 6.443, 2.277], [3.188, 9.204, 2.277], [1.594, 0.92, 2.277], [3.188, 3.682, 2.277], [0.0, 5.522, 2.917], [1.594, 8.284, 2.917], [0.0, 0.0, 2.917], [1.594, 2.761, 2.917], [3.188, 5.522, 2.917], [4.783, 8.284, 2.917], [3.188, 0.0, 2.917], [4.783, 2.761, 2.917], [-0.003, 5.522, 4.869], [1.602, 8.282, 4.864], [0.002, 0.005, 4.858], [1.592, 2.772, 4.868], [3.188, 5.524, 4.864], [4.786, 8.291, 4.873], [3.183, -0.0, 4.872], [4.788, 2.762, 4.874], [4.778, 6.444, 5.506], [6.391, 9.213, 5.497], [4.784, 0.913, 5.504], [6.378, 3.686, 5.526], [1.593, 6.439, 5.508], [3.186, 9.203, 5.514], [1.586, 0.932, 5.504], [3.19, 3.686, 5.509], [4.78, 0.897, 7.451], [4.78, 6.455, 7.453], [0.042, 9.218, 7.441], [1.578, 6.438, 7.454], [3.191, 3.678, 7.456], [1.576, 0.951, 7.452], [3.182, 9.203, 7.476], [0.005, 3.687, 7.491], [4.825, 8.308, 8.034], [3.155, 0.021, 8.06], [4.774, 2.731, 8.069], [1.592, 8.254, 8.116], [6.384, 0.002, 8.146], [1.615, 2.776, 8.128], [6.357, 5.543, 8.107], [3.18, 5.525, 8.118], [4.849, 8.422, 9.954], [3.069, 11.022, 9.995], [4.846, 2.71, 9.997], [3.152, 5.536, 10.056], [6.324, 5.489, 10.065], [0.049, 11.043, 10.123], [1.661, 8.247, 10.096], [1.568, 2.812, 10.107], [3.232, 9.207, 10.512], [6.339, 3.682, 10.589], [4.726, 6.566, 10.638], [1.553, 1.013, 10.817], [4.722, 0.821, 10.669], [0.124, 9.209, 10.806], [3.292, 3.696, 10.727], [1.537, 6.348, 10.825], [4.31, 7.279, 12.558], [4.306, 0.154, 12.628], [4.08, 3.741, 12.699], [1.21, 5.697, 12.997], [0.89, 9.213, 13.034], [1.13, 1.788, 13.136], [3.505, 9.184, 14.139], [3.508, 5.656, 14.295], [6.113, 3.859, 14.288], [3.526, 1.865, 14.32], [6.064, 7.292, 14.348], [6.071, 0.024, 14.384], [2.098, -0.037, 15.53], [2.121, 3.754, 15.56], [2.042, 7.45, 15.558], [5.319, 5.593, 16.264], [5.222, 9.204, 16.159], [5.372, 1.866, 16.224], [2.858, 5.656, 17.339], [2.841, 9.212, 17.389], [2.869, 1.803, 17.303], [0.3, 7.505, 17.496], [0.312, -0.098, 17.458], [0.34, 3.739, 17.428], [4.262, 7.408, 18.685], [4.263, 0.025, 18.627], [4.234, 3.717, 18.5], [1.083, 5.551, 19.241], [1.046, 9.241, 19.387], [1.078, 1.876, 19.187], [3.512, 5.432, 20.408], [3.524, 9.257, 20.46], [3.5, 1.988, 20.381], [6.056, 7.291, 20.557], [6.044, 0.153, 20.529], [6.025, 3.704, 20.475], [2.166, 7.316, 21.662], [2.142, 0.125, 21.641], [2.01, 3.709, 21.672], [5.258, 5.483, 22.366], [5.403, 9.243, 22.298], [5.243, 1.946, 22.338], [2.847, 5.416, 23.517], [2.886, 9.251, 23.385], [2.843, 1.997, 23.502], [0.344, 7.31, 23.549], [0.343, 0.142, 23.542], [0.296, 3.696, 23.684], [4.226, 7.412, 24.637], [4.258, 0.031, 24.612], [4.271, 3.699, 24.916]]}, "structure_relaxed_in_r2scan": {"lattice_angstrom": [[6.377, 0.0, 0.0], [0.0, 11.045, 0.0], [-0.1, 3.705, 41.415]], "species": ["Sb", "Sb", "Sb", "Ru", "Ru", "Ru", "Ru", "Ru", "Ru", "Sb", "Sb", "Sb", "Sb", "Sb", "Sb", "Ga", "Ga", "Ga", "Ga", "Ga", "Ga", "N", "N", "N", "Ga", "N", "N", "N", "Ga", "N", "N", "Ga", "Ga", "Ga", "Ga", "Ga", "Ga", "Ga", "Ga", "N", "N", "N", "N", "N", "N", "N", "N", "Ga", "Ga", "Ga", "Ga", "Ga", "Ga", "Ga", "Ga", "N", "N", "N", "N", "N", "N", "N", "N", "Ga", "Ga", "Ga", "Ga", "Ga", "Ga", "Ga", "Ga", "N", "N", "N", "N", "N", "N", "N", "N", "Ga", "Ga", "Ga", "Ga", "Ga", "Ga", "Ga", "Ga", "N", "N", "N", "N", "N", "N", "N", "N", "Ga", "Ga", "Ga", "Ga", "Ga", "Ga", "Ga", "Ga", "N", "N", "N", "N", "N", "N", "N", "N", "Ga", "Ga", "Ga", "Ga", "Ga", "Ga", "Ga", "Ga", "N", "N", "N", "N", "N", "N", "N", "N", "Ga", "Ga", "Ga", "Ga", "Ga", "Ga", "Ga", "Ga", "N", "N", "N", "N", "N", "N", "N", "N", "Ga", "Ga", "Ga", "Ga", "Ga", "Ga", "Ga", "Ga", "N", "N", "N", "N", "N", "N", "N", "N", "Sb", "Sb", "Sb", "Sb", "Sb", "Sb", "Ru", "Ru", "Ru", "Ru", "Ru", "Ru", "Sb", "Sb", "Sb", "Sb", "Sb", "Sb", "Ru", "Ru", "Ru", "Ru", "Ru", "Ru", "Sb", "Sb", "Sb", "Sb", "Sb", "Sb", "Ru", "Ru", "Ru", "Ru", "Ru", "Ru", "Sb", "Sb", "Sb", "Sb", "Sb", "Sb", "Ru", "Ru", "Ru", "Ru", "Ru", "Ru", "Sb", "Sb", "Sb"], "cartesian_positions_angstrom": [[1.14, 9.231, -16.024], [1.107, 5.549, -16.132], [1.123, 1.815, -16.002], [3.527, 1.949, -14.905], [3.528, 9.065, -14.934], [6.067, 3.709, -14.923], [6.065, 7.381, -14.873], [3.451, 5.576, -14.738], [6.119, 11.025, -14.577], [2.021, 3.63, -13.554], [2.355, 11.023, -13.587], [2.017, 7.467, -13.526], [5.518, 5.507, -13.194], [5.329, 2.032, -13.152], [5.241, 9.041, -13.116], [1.615, 2.85, -10.865], [3.095, 11.021, -10.871], [1.653, 8.225, -10.84], [4.832, 2.722, -10.683], [6.33, 5.507, -10.686], [4.795, 8.34, -10.655], [1.568, 0.992, -10.122], [3.236, 3.676, -10.073], [0.024, 3.683, -10.035], [6.362, 0.0, -10.532], [3.166, 9.21, -10.069], [4.716, 0.858, -10.064], [1.575, 6.402, -10.066], [3.199, 5.522, -10.572], [0.083, 9.192, -10.048], [4.763, 6.489, -10.02], [0.013, 3.675, -8.094], [3.174, 9.213, -8.119], [1.596, 0.948, -8.13], [4.751, 0.894, -8.094], [3.204, 3.672, -8.094], [1.584, 6.439, -8.088], [0.036, 9.194, -8.083], [4.777, 6.463, -8.057], [0.004, 0.006, -7.487], [3.184, 5.517, -7.467], [4.791, 2.743, -7.471], [4.787, 8.309, -7.466], [1.609, 2.767, -7.462], [6.369, 5.522, -7.459], [3.158, 11.045, -7.463], [1.61, 8.269, -7.448], [-0.001, 5.522, -5.499], [1.601, 8.281, -5.495], [0.003, 0.006, -5.515], [1.599, 2.763, -5.503], [3.186, 5.521, -5.501], [4.783, 8.296, -5.504], [3.178, 0.002, -5.505], [4.786, 2.756, -5.508], [4.781, 6.449, -4.881], [6.381, 9.21, -4.882], [4.781, 0.916, -4.883], [6.378, 3.68, -4.879], [1.594, 6.44, -4.874], [3.19, 9.209, -4.874], [1.59, 0.925, -4.876], [3.194, 3.681, -4.878], [4.783, 6.443, -2.917], [6.377, 9.204, -2.917], [4.783, 0.92, -2.917], [6.377, 3.682, -2.917], [1.594, 6.443, -2.917], [3.188, 9.204, -2.917], [1.594, 0.92, -2.917], [3.188, 3.682, -2.917], [0.0, 5.522, -2.277], [1.594, 8.284, -2.277], [0.0, 0.0, -2.277], [1.594, 2.761, -2.277], [3.188, 5.522, -2.277], [4.783, 8.284, -2.277], [3.188, 0.0, -2.277], [4.783, 2.761, -2.277], [0.0, 5.522, -0.32], [1.594, 8.284, -0.32], [0.0, 0.0, -0.32], [1.594, 2.761, -0.32], [3.188, 5.522, -0.32], [4.783, 8.284, -0.32], [3.188, 0.0, -0.32], [4.783, 2.761, -0.32], [4.783, 6.443, 0.32], [6.377, 9.204, 0.32], [4.783, 0.92, 0.32], [6.377, 3.682, 0.32], [1.594, 6.443, 0.32], [3.188, 9.204, 0.32], [1.594, 0.92, 0.32], [3.188, 3.682, 0.32], [4.783, 6.443, 2.277], [6.377, 9.204, 2.277], [4.783, 0.92, 2.277], [6.377, 3.682, 2.277], [1.594, 6.443, 2.277], [3.188, 9.204, 2.277], [1.594, 0.92, 2.277], [3.188, 3.682, 2.277], [0.0, 5.522, 2.917], [1.594, 8.284, 2.917], [0.0, 0.0, 2.917], [1.594, 2.761, 2.917], [3.188, 5.522, 2.917], [4.783, 8.284, 2.917], [3.188, 0.0, 2.917], [4.783, 2.761, 2.917], [-0.004, 5.518, 4.882], [1.605, 8.28, 4.875], [0.002, 0.004, 4.865], [1.591, 2.773, 4.879], [3.188, 5.523, 4.873], [4.785, 8.288, 4.882], [3.184, -0.002, 4.88], [4.789, 2.764, 4.885], [4.777, 6.443, 5.503], [6.391, 9.211, 5.485], [4.785, 0.914, 5.493], [6.378, 3.685, 5.531], [1.593, 6.436, 5.5], [3.191, 9.203, 5.511], [1.586, 0.931, 5.492], [3.192, 3.687, 5.503], [4.779, 0.899, 7.449], [4.78, 6.449, 7.463], [0.043, 9.209, 7.437], [1.578, 6.43, 7.459], [3.193, 3.678, 7.464], [1.579, 0.95, 7.447], [3.191, 9.197, 7.488], [0.006, 3.687, 7.517], [4.833, 8.301, 8.038], [3.158, 0.018, 8.042], [4.773, 2.727, 8.066], [1.598, 8.251, 8.089], [6.383, -0.003, 8.113], [1.621, 2.771, 8.113], [6.355, 5.544, 8.107], [3.182, 5.523, 8.121], [4.855, 8.404, 9.973], [3.067, 11.019, 9.983], [4.849, 2.718, 10.008], [3.138, 5.539, 10.082], [6.336, 5.498, 10.093], [0.052, 11.052, 10.092], [1.67, 8.225, 10.071], [1.571, 2.802, 10.11], [3.236, 9.206, 10.479], [6.35, 3.682, 10.561], [4.717, 6.56, 10.675], [1.558, 0.993, 10.777], [4.728, 0.821, 10.657], [0.14, 9.222, 10.761], [3.286, 3.685, 10.721], [1.537, 6.372, 10.806], [4.262, 7.269, 12.61], [4.302, 0.171, 12.611], [3.987, 3.714, 12.725], [1.053, 5.712, 13.149], [0.936, 9.246, 12.915], [1.058, 1.722, 13.185], [3.41, 9.256, 14.101], [3.418, 5.613, 14.304], [6.062, 3.713, 14.247], [3.433, 1.812, 14.317], [6.022, 7.589, 14.369], [6.035, -0.148, 14.386], [2.028, -0.049, 15.589], [2.065, 3.715, 15.552], [2.016, 7.484, 15.553], [5.286, 5.612, 16.169], [5.083, 9.233, 16.234], [5.297, 1.824, 16.197], [2.803, 5.639, 17.286], [2.756, 9.213, 17.431], [2.803, 1.82, 17.304], [0.244, 7.507, 17.454], [0.242, -0.099, 17.465], [0.262, 3.735, 17.357], [4.208, 7.387, 18.648], [4.183, 0.03, 18.643], [4.209, 3.731, 18.452], [1.033, 5.555, 19.178], [0.978, 9.22, 19.393], [1.005, 1.886, 19.175], [3.433, 5.426, 20.361], [3.441, 9.218, 20.48], [3.434, 2.018, 20.344], [5.977, 7.26, 20.537], [5.975, 0.135, 20.517], [5.957, 3.74, 20.427], [2.067, 7.307, 21.66], [2.071, 0.116, 21.614], [1.917, 3.713, 21.621], [5.162, 5.481, 22.324], [5.31, 9.23, 22.301], [5.174, 1.943, 22.293], [2.766, 5.398, 23.473], [2.787, 9.263, 23.44], [2.778, 1.992, 23.446], [0.263, 7.288, 23.545], [0.275, 0.138, 23.528], [0.24, 3.71, 23.616], [4.141, 7.402, 24.607], [4.19, 0.022, 24.604], [4.242, 3.7, 24.845]]}}, {"contact_face": "(010)", "contact_strains_percent": [-3.4, -6.0], "area_angstrom2": 35.2, "formula": "Ga36N36Ru13Sb16", "electron_barrier_eV": 1.79, "hole_barrier_eV": 1.37, "interface_energy_J_per_m2": 1.64, "rough_electron_barrier_at_the_opposite_face_eV": 0.25, "k_mesh": [6, 4, 1], "largest_force_eV_per_angstrom": 0.113, "relaxation_settled": true, "thickest_mixed_layer_angstrom": 0.0, "contact_atoms": 29, "contact_atoms_over_3.6_angstrom_from_the_semiconductors": 24, "structure_from_the_learned_potential": {"lattice_angstrom": [[4.783, 2.761, 0.0], [-3.188, 5.523, 0.0], [1.31, 1.923, 39.823]], "species": ["Sb", "Sb", "Ru", "Ru", "Sb", "Sb", "Ga", "Ga", "Ga", "N", "N", "Ga", "N", "N", "Ga", "Ga", "Ga", "Ga", "N", "N", "N", "N", "Ga", "Ga", "Ga", "Ga", "N", "N", "N", "N", "Ga", "Ga", "Ga", "Ga", "N", "N", "N", "N", "Ga", "Ga", "Ga", "Ga", "N", "N", "N", "N", "Ga", "Ga", "Ga", "Ga", "N", "N", "N", "N", "Ga", "Ga", "Ga", "Ga", "N", "N", "N", "N", "Ga", "Ga", "Ga", "Ga", "N", "N", "N", "N", "Ga", "Ga", "Ga", "Ga", "N", "N", "N", "N", "Ru", "Sb", "Sb", "Ru", "Ru", "Sb", "Sb", "Ru", "Sb", "Sb", "Ru", "Ru", "Ru", "Sb", "Sb", "Ru", "Sb", "Sb", "Ru", "Ru", "Ru", "Sb", "Sb"], "cartesian_positions_angstrom": [[0.321, 4.102, -15.109], [1.753, 7.101, -15.082], [0.559, 1.383, -15.015], [2.743, 3.158, -15.016], [3.341, 5.098, -13.427], [2.24, 1.474, -13.013], [1.594, 2.738, -10.788], [-0.038, 5.563, -10.802], [-1.565, 2.743, -10.754], [0.013, 3.714, -10.156], [1.603, 6.414, -10.125], [-3.183, 5.527, -10.355], [3.172, 3.683, -10.046], [-1.591, 6.438, -9.962], [0.004, 3.687, -8.138], [3.167, 3.688, -8.052], [1.595, 6.412, -8.078], [1.614, 0.927, -8.016], [1.585, 8.267, -7.491], [-1.581, 2.768, -7.487], [0.012, 5.506, -7.466], [1.578, 2.773, -7.463], [-1.586, 2.766, -5.5], [0.006, 5.515, -5.49], [-0.004, -0.007, -5.496], [1.588, 2.767, -5.489], [1.598, 6.438, -4.886], [-1.595, 6.44, -4.893], [3.189, 3.684, -4.89], [-0.002, 3.681, -4.876], [1.594, 6.443, -2.917], [-1.594, 6.443, -2.917], [3.188, 3.682, -2.917], [0.0, 3.682, -2.917], [-1.594, 2.761, -2.277], [0.0, 5.522, -2.277], [0.0, 0.0, -2.277], [1.594, 2.761, -2.277], [-1.594, 2.761, -0.32], [0.0, 5.522, -0.32], [0.0, 0.0, -0.32], [1.594, 2.761, -0.32], [1.594, 6.443, 0.32], [-1.594, 6.443, 0.32], [3.188, 3.682, 0.32], [0.0, 3.682, 0.32], [1.594, 6.443, 2.277], [-1.594, 6.443, 2.277], [3.188, 3.682, 2.277], [0.0, 3.682, 2.277], [-1.594, 2.761, 2.917], [0.0, 5.522, 2.917], [0.0, 0.0, 2.917], [1.594, 2.761, 2.917], [-1.594, 2.765, 4.87], [-0.002, 5.526, 4.869], [0.002, 0.006, 4.868], [1.597, 2.76, 4.864], [1.59, 6.449, 5.502], [-1.594, 6.447, 5.522], [3.187, 3.681, 5.503], [0.007, 3.682, 5.501], [1.582, 6.455, 7.45], [0.019, 3.676, 7.449], [3.182, 3.68, 7.452], [1.596, 0.931, 7.481], [-1.6, 2.773, 8.038], [-0.001, 5.509, 8.098], [-0.005, 0.007, 8.103], [1.607, 2.768, 8.146], [-1.578, 2.777, 9.965], [-0.027, 5.432, 10.045], [4.721, 2.816, 10.052], [1.623, 2.837, 10.143], [1.542, 6.46, 10.605], [-1.569, 6.415, 10.662], [-0.033, 3.63, 10.749], [3.23, 3.782, 10.753], [-0.748, 2.408, 12.623], [1.659, 6.004, 12.647], [1.387, 1.045, 12.746], [0.01, 6.486, 14.508], [-2.105, 4.644, 14.525], [3.638, 3.533, 14.567], [0.287, 3.756, 14.586], [1.948, 3.263, 16.54], [1.575, 5.98, 16.601], [-1.821, 6.266, 16.597], [-0.754, 2.42, 16.684], [-2.13, 4.596, 18.647], [-0.053, 6.499, 18.633], [0.36, 3.834, 18.638], [3.704, 3.492, 18.654], [1.954, 3.275, 20.676], [1.561, 5.955, 20.669], [-1.81, 6.274, 20.674], [-0.743, 2.425, 20.669], [-2.123, 4.606, 22.695], [-0.035, 6.514, 22.726], [0.336, 3.816, 22.706], [3.682, 3.514, 22.717]]}, "structure_relaxed_in_r2scan": {"lattice_angstrom": [[4.783, 2.761, 0.0], [-3.188, 5.523, 0.0], [1.334, 1.971, 39.848]], "species": ["Sb", "Sb", "Ru", "Ru", "Sb", "Sb", "Ga", "Ga", "Ga", "N", "N", "Ga", "N", "N", "Ga", "Ga", "Ga", "Ga", "N", "N", "N", "N", "Ga", "Ga", "Ga", "Ga", "N", "N", "N", "N", "Ga", "Ga", "Ga", "Ga", "N", "N", "N", "N", "Ga", "Ga", "Ga", "Ga", "N", "N", "N", "N", "Ga", "Ga", "Ga", "Ga", "N", "N", "N", "N", "Ga", "Ga", "Ga", "Ga", "N", "N", "N", "N", "Ga", "Ga", "Ga", "Ga", "N", "N", "N", "N", "Ga", "Ga", "Ga", "Ga", "N", "N", "N", "N", "Ru", "Sb", "Sb", "Ru", "Ru", "Sb", "Sb", "Ru", "Sb", "Sb", "Ru", "Ru", "Ru", "Sb", "Sb", "Ru", "Sb", "Sb", "Ru", "Ru", "Ru", "Sb", "Sb"], "cartesian_positions_angstrom": [[0.335, 4.11, -15.035], [1.773, 7.042, -15.122], [0.485, 1.34, -15.067], [2.734, 3.047, -14.96], [3.29, 5.074, -13.457], [2.105, 1.425, -12.993], [1.592, 2.742, -10.782], [-0.042, 5.594, -10.802], [-1.562, 2.744, -10.801], [0.008, 3.729, -10.15], [1.614, 6.433, -10.122], [-3.169, 5.549, -10.506], [3.182, 3.688, -10.051], [-1.596, 6.452, -9.937], [0.006, 3.7, -8.163], [3.182, 3.691, -8.089], [1.604, 6.431, -8.118], [1.606, 0.929, -8.029], [1.586, 8.272, -7.461], [-1.578, 2.776, -7.484], [0.021, 5.519, -7.461], [1.583, 2.785, -7.459], [-1.588, 2.768, -5.518], [0.009, 5.519, -5.505], [-0.006, -0.006, -5.503], [1.588, 2.773, -5.504], [1.6, 6.441, -4.874], [-1.593, 6.445, -4.884], [3.189, 3.688, -4.879], [-0.002, 3.685, -4.87], [1.594, 6.443, -2.917], [-1.594, 6.443, -2.917], [3.188, 3.682, -2.917], [0.0, 3.682, -2.917], [-1.594, 2.761, -2.277], [0.0, 5.522, -2.277], [0.0, 0.0, -2.277], [1.594, 2.761, -2.277], [-1.594, 2.761, -0.32], [0.0, 5.522, -0.32], [0.0, 0.0, -0.32], [1.594, 2.761, -0.32], [1.594, 6.443, 0.32], [-1.594, 6.443, 0.32], [3.188, 3.682, 0.32], [0.0, 3.682, 0.32], [1.594, 6.443, 2.277], [-1.594, 6.443, 2.277], [3.188, 3.682, 2.277], [0.0, 3.682, 2.277], [-1.594, 2.761, 2.917], [0.0, 5.522, 2.917], [0.0, 0.0, 2.917], [1.594, 2.761, 2.917], [-1.599, 2.763, 4.883], [-0.006, 5.523, 4.88], [-0.003, 0.004, 4.88], [1.593, 2.759, 4.875], [1.586, 6.448, 5.498], [-1.598, 6.445, 5.513], [3.183, 3.681, 5.501], [0.003, 3.68, 5.498], [1.578, 6.454, 7.462], [0.012, 3.673, 7.462], [3.176, 3.681, 7.466], [1.592, 0.93, 7.485], [-1.606, 2.773, 8.037], [-0.008, 5.51, 8.087], [-0.007, 0.009, 8.095], [1.601, 2.764, 8.137], [-1.581, 2.772, 9.984], [-0.041, 5.432, 10.047], [4.718, 2.815, 10.061], [1.612, 2.829, 10.156], [1.534, 6.456, 10.587], [-1.578, 6.413, 10.673], [-0.033, 3.633, 10.723], [3.219, 3.769, 10.73], [-0.759, 2.386, 12.669], [1.679, 6.03, 12.628], [1.415, 1.052, 12.777], [0.057, 6.44, 14.534], [-2.096, 4.637, 14.513], [3.623, 3.49, 14.583], [0.302, 3.755, 14.586], [1.926, 3.282, 16.593], [1.611, 5.972, 16.632], [-1.795, 6.263, 16.574], [-0.734, 2.382, 16.677], [-2.119, 4.628, 18.664], [-0.04, 6.496, 18.635], [0.336, 3.815, 18.654], [3.712, 3.491, 18.653], [1.95, 3.271, 20.656], [1.572, 5.95, 20.66], [-1.787, 6.285, 20.696], [-0.748, 2.384, 20.707], [-2.129, 4.601, 22.669], [0.014, 6.463, 22.721], [0.337, 3.797, 22.699], [3.657, 3.489, 22.756]]}}], "notes_on_the_results": {"notes": ["the search could add or remove atoms at the chemical potentials given, as if from a reservoir, and the interface energy includes what that gained; had the two crystals been their only source, with pure elements left over, the same cells would give 1.76 J/m², or less if those elements reacted in turn"]}, "run_times": ["structure search with the learned potential PET-MAD, 2 runs (101 to 210 atoms): 449 to 662 s each on 16 vCPUs (AMD EPYC, Intel Xeon).", "r²SCAN relaxation in our DFT code, 2 runs (101 to 210 atoms): 146 to 652 s each on 16 vCPUs (Intel Xeon).", "r²SCAN single point in our DFT code (210 atoms): 2,076 s on 16 vCPUs (Intel Xeon).", "r²SCAN single point in our DFT code (101 atoms): 118 s on 16 vCPUs (Intel Xeon)."]}